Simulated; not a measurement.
{"formula": "Tm", "space_group": "P6_3/mmc", "property": "sound speeds, the Debye temperature, and rough estimates of the thermal conductivity", "method": {"name": "Christoffel's equation for sound, starting from the crystal as relaxed in PBE", "program": "dft", "run_in": "PBE", "by_quantity": ["Debye temperature, longitudinal speed of sound, transverse speed of sound: PBE, from the elastic constants"], "in_general": "The elastic constants, from strained cells in the ground state's own method, give the speeds and the Debye temperature. Cahill's model gives the conductivity of a glass, and Slack's formula a rough one for the crystal, with no scattering calculated and the anharmonicity guessed from Poisson's ratio. In our test on 51 measured crystals, with r²SCAN's elastic constants, Slack's was typically off by a factor of 2.6, either way. The ground state's own program gives the stresses. Our own scripts fit the elastic constants to them, and apply the published formulas.", "caveats": ["Our PAW files hold the 4f electrons of Tm in the core, as those of a trivalent ion, so its 4f moments and levels are left out unless a method treats that shell by name."]}, "structure": {"cell": {"a": 3.561, "c": 5.528}, "sites": [["Tm", "2c", "1/3", "2/3", 0.25]], "relaxed_in": "PBE", "starting_structure": "a measured one from the Crystallography Open Database"}, "values": {"longitudinal_sound_speed_of_a_polycrystal_in_km/s": 3.06, "shear_sound_speed_of_a_polycrystal_in_km/s": 1.82, "Debye_mean_of_the_sound_speeds_in_km/s": 2.02, "highest_sound_speed_in_any_direction_in_km/s": 3.14, "lowest_sound_speed_in_any_direction_in_km/s": 1.8, "acoustic_impedance_of_a_polycrystal_in_MRayl": 28.3, "Debye_temperature_from_the_elastic_constants_in_K": 193, "least_lattice_thermal_conductivity_at_300_K_by_Cahill's_model_in_W/(m_K)": 0.37, "lattice_thermal_conductivity_at_300_K_by_Slack's_formula_in_W/(m_K)": null}, "notes_on_the_results": {"notes": ["Sound, from the elastic constants by the DFT code's PBE: in a polycrystal 3.06 km/s lengthwise and 1.82 in shear, from a bulk modulus of 45.5 GPa, a shear modulus of 30.7 GPa and a density of 9.24 g/cm³. Its acoustic impedance is 28.3 MRayl.", "The three waves' speeds in km/s are 3.07, 1.80 and 1.80 along a; 3.14, 1.80 and 1.80 along c. Over all directions they range from 1.80 to 3.14.", "Debye temperature: 193 K, from a mean speed of 2.02 km/s, which is over the single crystal's directions and weights the slowest waves most.", "Cahill's model gives 0.37 W/(m K) at 300 K for the conductivity that its lattice would have as a glass, which is roughly the least that it could have.", "In PBE it is a metal, whose electrons carry and scatter heat, so Slack's estimate is left out."]}, "run_times": {"this_calculation": ["PBE relaxation in a fixed cell for the elastic constants, 2 runs (2 atoms, 7,935 k-points, 1 step): 4 s each on 4 vCPUs (AMD EPYC).", "PBE relaxation in a fixed cell for the elastic constants, 2 runs (2 atoms, 7,935 k-points, 3 steps): 14 to 23 s each on 16 vCPUs.", "Together these used 10 vCPU-minutes."]}}